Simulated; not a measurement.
{"formula": "BaGe2F6", "space_group": "C2/c", "property": "phonon spectrum", "method": {"name": "harmonic phonons by finite displacements in r²SCAN", "program": "The DFT code for the forces and phonopy 4.13 for the interpolation, with our own scripts for the force constants and sums", "known_error": "In our tests of r²SCAN on insulators without moments, the highest optical frequency at Γ, without any longitudinal shift, was typically 1.3% from the measured one (91 crystals) and the entropy at 298 K 1.2% (62), with nine in ten within about 6 and 4%, but one soft polar mode was 30% too low."}, "notes": ["The force constants are from frozen waves at 6 distinct wavevectors, on a superlattice that is at least 14 Å across.", "The LO–TO splitting is from Born charges and ε∞ found by perturbation theory with r²SCAN.", "The optical frequencies at Γ are without the shift of the longitudinal modes.", "The sums over the modes are given whether or not the crystal survives to each temperature, and leave out anharmonicity and thermal expansion.", "An instability between the calculated wavevectors could be missed, as could a weak one to a uniform strain.", "The Debye temperature is that of a Debye spectrum with the same mean frequency, and can lie far from the usual one, which rests on the sound waves.", "The dispersion's lines are in the reciprocal axes of the conventional cell, and run from Γ up to the wave that doubles the primitive cell. A point with * is interpolated, which is least sure for the lowest branches, and can make a real mode imaginary. At ζ = 0 the longitudinal modes have their shift for that direction.", "Wavevectors q are in the reciprocal axes of the conventional cell.", "The remaining notes are on the crystal's structure and ground state.", "The gap of a halide in r²SCAN is typically 25 to 35% too narrow, by our tests."], "structure": {"cell": {"a": 11.579, "b": 8.097, "c": 8.505, "beta": 126.75}, "sites": [["Ba", "4e", 0, 0.1492, 0.25], ["Ge", "8f", 0.1665, 0.3982, 0.7481], ["F", "8f", 0.1075, 0.3884, 0.1582], ["F", "8f", 0.141, 0.031, 0.0837], ["F", "8f", 0.1976, 0.3661, 0.5592]], "relaxed_in": "r²SCAN", "starting_structure": "a calculated one from the Alexandria database"}, "values": {"has_imaginary_modes": false, "highest_frequency_cm-1": 580, "optical_frequencies_at_gamma_cm-1": [42, 52, 54, 65, 72, 78, 81, 83, 86, 87, 93, 93, 104, 110, 112, 113, 113, 118, 127, 131, 137, 138, 142, 153, 168, 171, 174, 217, 235, 242, 246, 272, 275, 276, 284, 300, 301, 312, 312, 409, 419, 441, 444, 457, 460, 468, 476, 522, 535, 536, 543], "highest_longitudinal_frequency_at_gamma_cm-1": 580, "frequencies_at_zone_boundary_cm-1": {"q = (1/2, 1/2, 1/2)": [24, 40, 45, 50, 52, 59, 64, 71, 74, 80, 85, 86, 87, 95, 98, 104, 105, 106, 117, 120, 123, 124, 134, 135, 141, 149, 161, 163, 165, 172, 227, 231, 247, 250, 271, 272, 279, 283, 305, 309, 309, 314, 413, 416, 436, 446, 463, 464, 486, 496, 525, 525, 551, 564], "q = (1, 0, 0)": [30, 48, 54, 56, 57, 63, 70, 72, 76, 80, 85, 88, 96, 99, 101, 104, 106, 109, 115, 116, 118, 125, 135, 138, 143, 146, 161, 168, 168, 182, 221, 235, 243, 246, 265, 266, 274, 285, 300, 305, 313, 319, 411, 420, 429, 443, 453, 456, 504, 510, 515, 523, 540, 570], "q = (1, 0, 1/2)": [32, 32, 48, 48, 62, 62, 66, 66, 76, 76, 85, 85, 91, 91, 103, 103, 109, 109, 113, 113, 121, 121, 134, 134, 147, 147, 153, 153, 171, 171, 227, 227, 246, 246, 272, 272, 278, 278, 304, 304, 323, 323, 419, 419, 444, 444, 458, 458, 496, 496, 520, 520, 555, 555], "q = (1/2, 1/2, 0)": [33, 41, 44, 49, 58, 61, 68, 68, 77, 79, 81, 84, 90, 92, 95, 105, 109, 113, 118, 120, 121, 122, 129, 139, 141, 153, 155, 156, 174, 176, 226, 228, 243, 252, 270, 276, 282, 282, 301, 305, 309, 314, 417, 434, 437, 451, 457, 459, 473, 499, 515, 535, 539, 572], "q = (0, 0, 1/2)": [35, 35, 43, 43, 62, 62, 70, 70, 80, 80, 87, 87, 91, 91, 95, 95, 107, 107, 113, 113, 124, 124, 140, 140, 145, 145, 162, 162, 177, 177, 228, 228, 247, 247, 271, 271, 282, 282, 304, 304, 307, 307, 430, 430, 450, 450, 463, 463, 486, 486, 523, 523, 550, 550]}, "dispersion_cm-1": {"(ζ, 0, 0)": {"ζ = 0": [0, 0, 0, 42, 54, 54, 65, 72, 78, 81, 83, 86, 91, 93, 93, 110, 110, 112, 113, 118, 127, 131, 137, 137, 138, 143, 153, 168, 171, 179, 222, 235, 242, 246, 272, 275, 278, 284, 301, 305, 312, 312, 419, 426, 444, 457, 460, 468, 476, 505, 530, 535, 536, 543], "ζ = 1/2*": [28, 34, 40, 58, 61, 64, 64, 72, 75, 81, 85, 88, 91, 92, 94, 97, 103, 111, 119, 119, 120, 131, 136, 137, 143, 144, 154, 166, 171, 182, 226, 227, 242, 248, 269, 277, 277, 280, 300, 306, 310, 318, 422, 427, 442, 450, 451, 454, 497, 505, 516, 530, 535, 561], "ζ = 1": [30, 48, 54, 56, 57, 63, 70, 72, 76, 80, 85, 88, 96, 99, 101, 104, 106, 109, 115, 116, 118, 125, 135, 138, 143, 146, 161, 168, 168, 182, 221, 235, 243, 246, 265, 266, 274, 285, 300, 305, 313, 319, 411, 420, 429, 443, 453, 456, 504, 510, 515, 523, 540, 570]}, "(0, ζ, 0)": {"ζ = 0": [0, 0, 0, 42, 52, 54, 70, 72, 78, 81, 83, 87, 87, 93, 93, 104, 110, 112, 113, 113, 118, 127, 131, 137, 142, 143, 168, 171, 174, 177, 217, 241, 242, 246, 272, 275, 276, 293, 300, 301, 312, 312, 409, 419, 441, 444, 457, 468, 476, 486, 522, 535, 543, 580], "ζ = 1/2*": [27, 33, 43, 50, 51, 58, 68, 71, 75, 77, 83, 89, 90, 99, 99, 104, 108, 110, 112, 115, 121, 122, 132, 133, 147, 156, 156, 166, 172, 175, 226, 230, 247, 248, 270, 271, 276, 290, 300, 307, 308, 314, 409, 417, 437, 440, 463, 469, 479, 497, 515, 530, 546, 576], "ζ = 1": [30, 48, 54, 56, 57, 63, 70, 72, 76, 80, 85, 88, 96, 99, 101, 104, 106, 109, 115, 116, 118, 125, 135, 138, 143, 146, 161, 168, 168, 182, 221, 235, 243, 246, 265, 266, 274, 285, 300, 305, 313, 319, 411, 420, 429, 443, 453, 456, 504, 510, 515, 523, 540, 570]}, "(0, 0, ζ)": {"ζ = 0": [0, 0, 0, 42, 52, 54, 65, 72, 78, 81, 83, 86, 93, 93, 96, 110, 112, 112, 113, 116, 118, 127, 131, 137, 137, 148, 153, 168, 171, 180, 230, 235, 242, 246, 272, 275, 276, 284, 301, 303, 312, 312, 419, 441, 444, 457, 460, 468, 476, 486, 534, 535, 536, 543], "ζ = 1/4*": [23, 24, 38, 45, 56, 58, 61, 72, 76, 81, 84, 88, 89, 95, 99, 104, 104, 110, 115, 117, 120, 126, 136, 138, 141, 148, 156, 166, 173, 180, 228, 232, 245, 247, 272, 273, 279, 284, 301, 304, 309, 311, 422, 436, 453, 454, 454, 472, 478, 486, 527, 527, 544, 549], "ζ = 1/2": [35, 35, 43, 43, 62, 62, 70, 70, 80, 80, 87, 87, 91, 91, 95, 95, 107, 107, 113, 113, 124, 124, 140, 140, 145, 145, 162, 162, 177, 177, 228, 228, 247, 247, 271, 271, 282, 282, 304, 304, 307, 307, 430, 430, 450, 450, 463, 463, 486, 486, 523, 523, 550, 550]}}, "density_of_states": {"bin_width_cm-1": 40, "percent_of_modes": [4, 14, 20, 13, 6, 4, 9, 9, 0, 0, 5, 7, 4, 5, 1]}, "mean_frequency_cm-1": 224, "mean_frequency_by_element_cm-1": {"Ba": 96, "Ge": 183, "F": 260}, "debye_temperature_of_the_mean_frequency_K": 430, "widest_gap_cm-1": 86, "branch_groups": [{"branches": 30, "range_cm-1": [0, 183], "kinetic_energy_percent": {"F": 53, "Ge": 28, "Ba": 20}}, {"branches": 4, "range_cm-1": [217, 252], "kinetic_energy_percent": {"F": 92}}, {"branches": 4, "range_cm-1": [264, 293], "kinetic_energy_percent": {"F": 90}}, {"branches": 4, "range_cm-1": [299, 323], "kinetic_energy_percent": {"F": 80, "Ge": 20}}, {"branches": 12, "range_cm-1": [409, 580], "kinetic_energy_percent": {"F": 81, "Ge": 19}}], "zero_point_energy_meV_per_atom": 41.7, "vibrational_free_energy_meV_per_atom": {"50 K": 41, "100 K": 37, "200 K": 18, "298 K": -10, "600 K": -137, "1000 K": -364}, "vibrational_entropy_J_per_K_mol_atoms": {"50 K": 4.6, "100 K": 11.9, "200 K": 23.4, "298 K": 31.7, "600 K": 47.9, "1000 K": 60.4}, "isochoric_heat_capacity_J_per_K_mol_atoms": {"50 K": 7.5, "100 K": 13.5, "200 K": 19.5, "298 K": 21.9, "600 K": 24.1, "1000 K": 24.6}, "isochoric_specific_heat_at_298_K_J_per_g_K": 0.498, "mean_on_site_force_constant_N_per_m": {"Ba": 92, "Ge": 258, "F": 102}, "rms_displacement_along_one_axis_at_298_K_Å": {"Ba": 0.119, "Ge": 0.146, "F": 0.169}, "rms_displacement_along_one_axis_at_0_K_Å": {"Ba": 0.041, "Ge": 0.051, "F": 0.075}, "rms_displacement_by_axis_at_298_K_Å": {"Ba": {"a": 0.12, "b": 0.127, "c": 0.118}, "Ge": {"a": 0.126, "b": 0.166, "c": 0.145}, "F": {"a": 0.164, "b": 0.184, "c": 0.174}}}, "ground_state": {"method": "r²SCAN", "program": "dft", "energy_above_hull_meV_per_atom": 60, "magnetic_order": "none"}, "notes_on_the_results": {"notes": ["The zone's boundary is listed only where a wave doubles the cell. The softest mode there has 48% of its kinetic energy on Ba, 29% on Ge and 23% on F."]}, "run_times": {"this_property": ["r²SCAN single point, 29 runs (18 atoms, 32 k-points): 12 to 20 s each on 4 vCPUs (AMD EPYC), summing to 8.7 min.", "r²SCAN single point, 96 runs (36 atoms, 16 k-points): 9 to 16 s each on 16 vCPUs (AMD EPYC), summing to 20 min.", "r²SCAN DFPT permittivity and Born charges with their ground state (18 atoms, 32 k-points, further k-points of its own for the field's response): 12 s on 16 vCPUs (AMD EPYC).", "phonopy, phonon spectrum and thermal properties from given force constants (18 atoms): 7 s on 4 vCPUs (AMD EPYC).", "phonopy, phonon density of states from given force constants (18 atoms): 4 s on 4 vCPUs (AMD EPYC).", "phonopy, phonon dispersion from given force constants (18 atoms): 2 s on 4 vCPUs (AMD EPYC).", "Together these used 5.9 vCPU-hours."]}}